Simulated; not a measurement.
{"film": "amorphous Ga–Zn oxide (Ga:Zn = 5:1)", "defect": "one added Cl", "series": "Added Cl atoms in amorphous Ga–Zn oxide (Ga:Zn = 5:1), from site to site", "method": "Plane-wave PAW DFT in our DFT code, at the one k-point (¼, ¼, ¼) and at the film's own fixed lattice. r²SCAN found the structures, with the middle of a smooth cutoff at 330 eV in the searches and then at 540 eV. HSE06, DD-PBE0 and HISS are single points at those structures, at 510 eV. DD-PBE0 has 1/ε∞ = 0.309 of exact exchange, by the film's calculated ε∞, and HISS is a double range-separated hybrid. An even number of electrons was relaxed without spin, and then tested for a lower magnetic state in r²SCAN, but not in the hybrids. \"HSE06, relaxed\" is no single point, but has each structure converged again in HSE06. At each charge DFT relaxed starting structures about the site. Where a first round of those gave a form of the wanted sort, with an even number of electrons, a learned potential proposed more. The lowest form of that sort was taken, which needn't be the lowest in the cell. Where hops were searched, it then settled, step by step, into any lower minimum that it reaches with its charge kept, either over less than 0.2 eV or, if that minimum is no hop away, by a way no higher than its lowest hop. The film wasn't annealed about it. Only the ion Cl⁻ was searched, between the film's atoms or in the place of an O that it pushes out. The first starts lay within about 3.5 Å of the chosen O, and were followed wherever they relaxed to. A formation energy has the Fermi level at the same method's conduction edge, counts Cl from ½Cl₂ at rest, and has Kumagai and Oba's correction for a charge's images. The edges are from a 2×2×2 mesh through Γ. Electrons that spread over more than a quarter of the atoms are the band's, and give no value. Atoms' charges and spins, lengths and harmonic wavenumbers are r²SCAN's, the last with all but the defect's own atoms held. A free energy adds the ideal gases, those atoms' modes and an O₂'s spin states, less the chosen O's three modes for each O of the film that those atoms include or replace, and no other change in the film's vibrations or edges. To see whether the glass itself had relaxed, each of r²SCAN's forms was undone and relaxed, which can miss a gain. A form one hop away wasn't, and may include one. It's the end of a hop that was recorded, and others may end lower. In, Ga and Zn count as bonded to O, F or N within 2.65, 2.35 and 2.5 Å, and to Cl within 0.35 more. Two anions are bonded within 2.1 Å, or 2.3 with Cl. A metal's count of O leaves out an added O₂. Its bond to O is broken or made if it passes that length by 0.15 Å on both sides. Coordinates are in Å from the middle of the defect's anions, or from the O that has most of a lone hole, as are a form's distances to the chosen site and to other forms. The film's change leaves out any atom that is added or taken out, with its bonds.", "film's_making": "The film is modelled by 8 cubic, periodic and stoichiometric cells of 174 atoms, with no surface and no hydrogen of their own. A learned potential cooled each from a melt, at 10 K/ps from 1,900 to 700 K, at no pressure. r²SCAN relaxed the cells to zero pressure, though a cube keeps a shear stress of about 1 GPa, and aged them: it put a vacancy (neutral, and +2) or a proton at each O, or a hydride beside each metal atom, relaxed, undid that and relaxed again, and kept any form that was over 0.04 eV lower with no O–O or metal–metal bond. A wider search can still find lower ones. A sputtered or ALD film isn't made so, and its structure may differ.", "known_errors": "At 30 sites of ten such defects in three compositions, r²SCAN's search was repeated with up to twice the starts and other random shakes. Of their 55 forms, 51 kept their energy within 0.05 eV. The other four differed by 0.3 to 0.5 eV (20 to 35% of r²SCAN's mean gap), two each way, so a search can miss a lower form. In cells four times as large, relaxed again in r²SCAN at the lower cutoff and with no new search, 55 formation energies moved by 0.13 eV, and 39 levels by 0.12 (root mean squares; both about 9% of that gap). Those of charged added O, of two holes and of two trapped electrons moved by up to 0.5. At the same structures, 16 r²SCAN levels differed in VASP by 0.04 eV, and 47 formation energies by 0.08 (root mean squares; 3 and 6% of that gap).", "lab_check": "No energy or level of this defect in an amorphous film was compared with a measurement, so those and their trends with composition are unchecked. In crystals, the enthalpies of making ZnCl₂, GaCl₃ and InCl₃ from their metals' oxides and Cl₂, with O₂ given off, were compared with measured ones, at 298 K and with r²SCAN's harmonic modes. HSE06's were 0.06 eV off for each Cl (a root mean square; 25% of these small enthalpies), within our bar of 0.2 eV, r²SCAN's 28%, DD-PBE0's 24% and HISS's 9%. HSE06's changes between metals were off by 12% of the measured changes, within our bar of 50%. None has dispersion, which would lower these open crystals, so errors may cancel there. HSE06's gap of amorphous InGaZnO₄ is 21% under measured ones, and DD-PBE0's and HISS's are 8 to 9% over.", "cell": {"atoms": "Ga60 Zn12 O102", "side_Å": 12.86, "film's_density_g/cm³": 5.2}, "site": "cell 7, site 93, an O that was chosen at random, apart from its cell's others", "cell's_gap_eV": {"r²SCAN": 2.26, "HSE06": 3.5, "DD-PBE0": 4.81, "HISS": 4.45, "HSE06, relaxed": 3.53}, "calculated_static_permittivity_in_the_correction": 11.0, "charges": [{"charge": "−1", "starting_structures": "45", "it_is": "a chloride ion", "its_anions": [{"atom": "Cl", "its_metals_(and_how_many_O_each_has)": "Zn at 2.24 Å (3 O), Zn at 2.45 Å (4 O)", "Bader_charge_e": -0.64}], "from_the_chosen_site_Å": 3.93, "film's_change": {"furthest_move": "O by 3.44 Å", "move_over_0.5_Å": "9 O, 4 Ga and 1 Zn", "bonds_broken": "6 Ga–O and 4 Zn–O", "bonds_made": "8 Ga–O and 3 Zn–O"}, "atoms_within_3.5_Å_xyz": "Cl 0.00 0.00 0.00; Zn -0.40 -2.18 0.25; Zn 1.98 0.51 -1.34; O 2.44 -1.42 -1.15; O 2.44 1.83 0.17; O -1.50 -0.40 2.65; O -2.00 2.18 0.88; Ga -2.61 0.75 1.74; O -2.38 -2.26 0.11; O -2.33 -0.50 -2.32; O 1.19 1.12 -3.03", "its_own_atoms'_wavenumbers_cm⁻¹": [270, 208, 90], "formation_energy_eV": {"r²SCAN": -1.24, "HSE06": -1.16, "DD-PBE0": -1.83, "HISS": -1.8, "HSE06, relaxed": -1.18}, "of_which_the_images'_correction_in_r²SCAN_eV": 0.14, "to_add_for_a_free_energy_eV": {"against": "1 bar of Cl₂"}}], "notes": ["At charge −1, this is the form into which it settled while its hops were searched, 0.33 eV under the first search's lowest in r²SCAN.", "At charge −1, the film doesn't go back once the defect is undone, but in r²SCAN stays 1.24 eV over where it began."], "note_on_the_runs": "A run of rough relaxations has up to four, with the time of all and the steps of the longest.", "run_times": ["rough r²SCAN relaxations of a search, in our DFT code, 17 runs (174 to 175 atoms): 52 to 2,503 s each on 4 vCPUs (AMD EPYC, AMD EPYC 9755, Intel Xeon).", "relaxations with a learned potential, and not DFT (175 atoms): 8 s on one shared H100.", "r²SCAN relaxation and single point, in our DFT code, 5 runs (174 to 175 atoms): 165 to 319 s each on 8 vCPUs (AMD EPYC, AMD EPYC 9755, Intel Xeon).", "single points in HSE06, DD-PBE0, HISS, with the search for lower states, in our DFT code, 3 runs (174 to 175 atoms): 39 to 60 s each on one H100.", "HSE06 relaxation and single point, in our DFT code, 3 runs (174 to 175 atoms): 21 to 26 s each on one H100.", "r²SCAN force constants by finite differences, in our DFT code, 3 runs (174 to 175 atoms): 361 to 675 s each on 8 vCPUs (AMD EPYC 9755, Intel Xeon).", "the molecule Cl₂ in each method, with its modes, in our DFT code (2 atoms): 144 s on 8 vCPUs (AMD EPYC).", "single points in r²SCAN, HSE06, DD-PBE0, HISS, with the search for lower states, in our DFT code (174 atoms): 127 s on one H100.", "single points in HSE06, with the search for lower states, in our DFT code (174 atoms): 41 s on one H100."]}